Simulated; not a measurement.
{"film": "amorphous In–Ga–Zn oxide (In:Ga:Zn = 1:4:1)", "defect": "one added H", "method": "Plane-wave PAW DFT in VASP 6.6.1, with the potentials In_d, Ga_d_GW, Zn, O and H, at 450 eV, in a periodic amorphous cell of about 72 metal atoms, made self-consistent at the one k-point (¼, ¼, ¼). Each run begins with a rough one in PBEsol, which in a charged cell gives a BRMIX warning, as it starts from neutral atoms. Every run is a single point at a structure that r²SCAN relaxed in our DFT code, in a cell that a learned potential had quenched. A defect's structure is a minimum from a search about one site. It needn't be the lowest there, nor its charge the stable one. The cell has one defect for about 100 O, and a uniform background cancels any charge. Its O are matched to the perfect film's by the least movement, which also names any vacant site, and a distance from the defect is from the nearest of that site and its H. r²SCAN and LAK are meta-GGAs, and HSE06 is a screened hybrid. A shift is a core electron's binding energy, as XPS sees it, less its element's mean in the perfect cell. An initial-state shift has no hole, and is that of the depth of r²SCAN's 1s level, for the metals too. A shift with the hole comes from the cost in total energy of taking an electron from one atom's O 1s, In 3d, Ga 2p or Zn 2p shell and out of the cell, while the valence electrons relax, without spin, and the atoms and the other core electrons are held. That cost less the 1s level's depth is set against its mean over eight O, or two atoms of that metal, drawn at random from the perfect cell, and the difference is added to the initial-state shift. A defect's cell is aligned with the perfect one on the levels of the half of the atoms that lie furthest from the defect. The atoms described are any hydroxyl's O, the nearest metal to any H on metal and, where electrons are trapped, the nearby metal or pair of metals whose spheres gain most s electrons in r²SCAN. Beside an H, those must also match the metals that hold the electrons in our DFT code. If that leaves no O or no metal, the most changed one is added, which is that within 4 Å whose 1s level the defect moves most, up or down. In, Ga and Zn count as bonded to O within 2.65, 2.35 and 2.5 Å, and to H within 2.45, 2.2 and 2.25, and H to O within 1.3.", "film's_making": "The film is modelled by 8 cubic, periodic and stoichiometric cells of 174 atoms, with no surface and no hydrogen of their own. A learned potential cooled each from a melt, at 10 K/ps from 1,900 to 700 K, at no pressure. r²SCAN relaxed the cells to zero pressure, though a cube keeps a shear stress of about 1 GPa, and aged them: it put a vacancy (neutral, and +2) or a proton at each O, or a hydride beside each metal atom, relaxed, undid that and relaxed again, and kept any form that was over 0.04 eV lower with no O–O or metal–metal bond. A wider search can still find lower ones. A sputtered or ALD film isn't made so, and its structure may differ.", "known_errors": "An initial-state shift can have the wrong sign beside a defect: in our first 450 or so defects, r²SCAN's hole added 0.4 to 1.0 eV at a hydroxyl, and took 0.3 to 1.0 eV from a metal with trapped electrons, 0.2 ± 0.1 from a hydride's metal and 0.1 ± 0.2 from an O beside a vacancy. Beside a charged defect that was alone, with no free carriers, the shifts would be roughly 0.2 eV higher for each positive charge and lower for each negative one, which can be 100% of them, and that isn't added. The few drawn atoms leave the zero of the shifts with a hole unsure by about 0.04 eV, or 8% of a shift of 0.5 eV. In five defects' cells, a cutoff of 600 eV or four k-points moved r²SCAN's shifts by at most 0.01 eV, or 2% of their mean size. Between gases, such shifts were within about 5% of those of PySCF with all electrons, though each metal had only two or three gases. No larger cell was tried, and no second code has repeated a film.", "lab_check": "Against hydroxyls' measured O 1s shifts in eight crystalline hydroxides and oxyhydroxides, r²SCAN's were 14% (0.16 eV) off on average, mostly too small, which passes our bar of 25%. LAK's and HSE06's were 12% off. In amorphous InGaZnO₄, ZnGa₂O₄ and ZnAl₂O₄, seven separations of O 1s from a metal's line, less the same in that metal's own oxide, were 92% (0.23 eV) off in r²SCAN, which misses that bar, though the sources themselves scatter by 0.1 to 0.3 eV. The shifts of metal–metal bonds in GaSe and InSe had the right sign and were 33% too small, but are too few for a test. No shift at a vacancy or a hydride was checked.", "series": "XPS shifts: added H atoms in amorphous In–Ga–Zn oxide (In:Ga:Zn = 1:4:1)", "cell": {"name": "cell 1, site 78", "atoms_with_no_defect": "In12 Ga48 Zn12 O102", "side_Å": 12.91, "film's_density_g/cm³": 5.53}, "charge": "+1", "hydrogen_is": "a hydroxyl", "atoms_within_4_Å_of_the_defect_or_described_below,_by_their_numbers_in_this_cell,_xyz_in_Å": "H 174: 0.00 0.00 0.00; O 90: 0.24 -0.55 -0.76; O 78: 0.23 -0.29 2.42; Ga 46: 0.61 0.48 -2.36; Zn 65: 2.00 -1.47 -0.30; O 143: -2.41 0.48 0.79; In 11: -1.85 -1.06 2.06; O 144: 2.81 0.97 0.46; O 84: 0.47 2.57 1.71; O 166: -1.40 -2.75 0.98; O 102: 1.70 -2.49 1.39; O 109: -0.11 2.12 -2.58; Ga 17: -0.07 1.43 3.03; In 0: -1.74 -2.64 -1.12; O 148: 2.44 0.43 -2.33; Ga 51: -3.43 0.16 -0.73; Ga 28: 2.16 2.66 1.04; Ga 39: 1.63 -1.41 2.91; O 161: 0.09 -0.72 -3.63; O 146: -3.01 1.58 -1.78; O 103: 2.13 3.12 -0.77; O 112: 0.05 -3.53 -1.67; O 96: -3.24 -1.33 -1.72; O 142: 2.41 -2.33 -2.11; Zn 68: -2.33 3.14 -0.83", "atoms": [{"line": "O 1s of atom 90", "is": "a hydroxyl's O", "neighbours_(and_how_many_O_each_metal_has)": "Ga at 1.94 Å (4 O), Zn at 2.04 Å (4 O); H at 0.970 Å", "from_the_defect_Å": 0.97, "in_the_perfect_film": "Ga at 1.87 Å (4 O), Zn at 1.92 Å (4 O), In at 2.21 Å (6 O)", "moved_from_there_Å": 0.56, "initial-state_shift_in_r²SCAN_eV": 1.17, "of_which_the_change_from_the_perfect_film_eV": 1.48, "shift_with_the_hole_eV": {"r²SCAN": 1.79, "LAK": 1.93, "HSE06": 1.8}}, {"line": "Ga 2p of atom 46", "is": "the most changed metal within 4 Å", "neighbours": "O at 1.80, 1.82, 1.83 and 1.94 Å; nearest metal Ga at 3.13 Å", "from_the_defect_Å": 2.49, "in_the_perfect_film": "O at 1.83, 1.85, 1.86 and 1.87 Å; nearest metal Zn at 3.03 Å", "moved_from_there_Å": 0.19, "initial-state_shift_in_r²SCAN_eV": -0.16, "of_which_the_change_from_the_perfect_film_eV": 0.36, "shift_with_the_hole_eV": {"r²SCAN": -0.08, "LAK": -0.11, "HSE06": -0.07}}], "other_atoms_within_4_Å": {"columns": "the atom (and its neighbours), its distance from the defect in Å, its initial-state shift in r²SCAN, and the change in that from the perfect film, in eV", "rows": ["O 78 (InGa2) 2.44 0.29 0.04", "Zn 65 (4 O) 2.50 0.59 0.12", "O 143 (In2Ga) 2.58 0.24 0.11", "In 11 (5 O) 2.97 0.24 0.04", "O 144 (Ga3) 3.01 0.05 0.35", "O 84 (InGa2) 3.12 0.36 0.10", "O 166 (In2Ga) 3.23 0.19 0.11", "O 102 (Ga2Zn) 3.32 0.54 -0.21", "O 109 (Ga2Zn) 3.34 -0.30 0.11", "Ga 17 (4 O) 3.35 0.03 0.02", "In 0 (5 O, was 6 O) 3.35 0.27 0.32", "O 148 (InGa2) 3.40 -0.28 0.26", "Ga 51 (4 O) 3.51 -0.30 0.01", "Ga 28 (4 O) 3.58 0.14 0.12", "Ga 39 (4 O) 3.62 0.67 -0.03", "O 161 (Ga2Zn) 3.70 0.01 0.28", "O 146 (Ga2Zn) 3.84 0.01 -0.01", "O 103 (Ga3) 3.86 0.21 0.02", "O 112 (InGaZn, was InGaZn2) 3.90 -0.26 -0.12", "O 96 (InGa2) 3.91 -0.07 0.16", "O 142 (InGaZn2) 3.96 0.51 0.16", "Zn 68 (4 O) 3.99 0.29 -0.09"]}, "initial-state_shifts_in_r²SCAN_of_the_cell's_101_O_other_than_a_hydroxyl's": {"mean_change_from_the_perfect_film_of_the_14_within_4_Å_eV": 0.1, "greatest_eV": {"here": 1.32, "at_the_same_sites_in_the_perfect_film": 1.32}, "number_over_+0.8_eV": {"here": 2, "at_the_same_sites_in_the_perfect_film": 2}}, "rough_addition_to_the_shifts_beside_the_defect_if_it_were_alone,_with_no_background_or_free_carriers,_as_a_point_charge_in_the_film's_calculated_static_permittivity_eV": 0.22, "mean_seconds_for_one_hole_on_16_vCPUs,_with_the_last_two_starting_from_r²SCAN's_orbitals": {"the start in PBEsol": 382, "r²SCAN": 590, "LAK": 592, "HSE06": 3643}, "run_times": ["r²SCAN ground state, with core levels and field gradients, in VASP, 2 runs (174 to 175 atoms): 453 to 884 s each on 16 vCPUs (AMD EPYC).", "single points with a core hole in r²SCAN, then LAK, then HSE06, in VASP, 2 runs (175 atoms): 4,591 to 5,827 s each on 16 vCPUs (AMD EPYC, Intel Xeon).", "LAK ground state, with core levels and field gradients, in VASP (175 atoms): 1,058 s on 16 vCPUs (AMD EPYC).", "HSE06 ground state, with core levels and field gradients, in VASP (175 atoms): 3,338 s on 16 vCPUs (Intel Xeon)."]}